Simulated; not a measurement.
{"material": "amorphous Zr₅₃Ta₄₇ oxide", "nominal_atomic_percent": {"O": 69.09, "Ta": 14.53, "Zr": 16.38}, "how_its_cells_were_made": "The learned potential PET-MAD-S 1.6 cooled 6 melts of about 97 atoms (starting temperature 4000 to 4300 K) at 88 to 95 K/ps, with its pressure corrected to DFT's, to 45% of their starting temperature, and then to 300 K in a few ps. VASP, in r²SCAN+rVV10 without spin, then relaxed each glass's atoms and volume at 0 K. Springs kept the hot anions from pairing. So fast a quench leaves more disorder than a real glass has, and the composition may really crystallise or unmix.", "cell": "Number 5 of 6. One cell's values scatter about the glass's.", "atoms_in_the_cell": {"O": 67, "Ta": 14, "Zr": 16}, "structure": {"method": "A learned potential's quench, last relaxed in r²SCAN+rVV10 by our DFT code.", "cubic_cell_side_angstrom": 10.858, "positions_angstrom": {"O": [[1.87, 6.81, 10.16], [8.66, 10.5, 3.69], [10.25, 1.69, 3.41], [0.1, 4.96, 4.3], [0.82, 7.92, 4.88], [2.11, 7.14, 7.42], [6.5, 8.23, 3.87], [4.62, 6.59, 2.84], [4.71, 0.19, 10.55], [0.57, 9.06, 10.29], [6.5, 2.63, 3.04], [8.74, 2.51, 1.09], [3.55, 0.91, 3.27], [10.8, 2.12, 6.3], [1.36, 3.94, 9.77], [0.21, 8.89, 7.88], [8.72, 3.87, 3.66], [1.4, 2.94, 4.08], [9.89, 6.72, 6.73], [7.39, 8.21, 6.66], [8.42, 1.84, 5.32], [4.03, 9.4, 4.65], [4.77, 2.68, 1.12], [9.62, 9.49, 5.68], [5.18, 6.25, 8.62], [6.2, 5.14, 4.55], [2.42, 5.84, 4.26], [10.07, 9.54, 1.81], [2.49, 10.18, 8.58], [0.01, 1.07, 9.04], [3.94, 4.51, 6.16], [7.06, 1.84, 9.74], [2.25, 2.86, 1.73], [4.37, 3.56, 8.9], [2.37, 10.78, 1.29], [5.1, 2.36, 5.12], [8.57, 8.2, 9.06], [2.57, 2.36, 7.03], [8.52, 10.73, 7.51], [10.15, 5.81, 9.31], [2.32, 7.99, 2.01], [7.44, 8.6, 1.09], [0.23, 4.65, 1.83], [9.42, 3.17, 8.6], [7.64, 5.68, 8.14], [4.78, 7.09, 5.8], [6.41, 10.6, 5.49], [6.21, 9.41, 9.59], [2.66, 5.2, 1.1], [6.31, 3.49, 7.12], [9.94, 6.75, 0.92], [1.22, 10.3, 3.64], [8.88, 4.17, 6.04], [0.14, 1.1, 1.04], [3.6, 8.49, 9.87], [6.92, 0.58, 1.46], [5.49, 6.97, 0.45], [3.81, 4.05, 3.4], [8.89, 10.66, 10.63], [4.79, 0.95, 7.75], [5.06, 9.03, 7.45], [9.36, 7.31, 3.62], [0.45, 4.58, 7.14], [2.45, 1.69, 9.81], [4.87, 9.2, 1.77], [6.6, 4.44, 10.48], [7.46, 5.78, 2.11]], "Ta": [[4.63, 2.41, 3.07], [4.38, 2.69, 6.91], [4.41, 5.65, 4.72], [8.22, 0.03, 5.53], [6.07, 10.02, 0.6], [6.05, 4.63, 8.73], [9.4, 8.45, 7.31], [4.42, 10.29, 8.8], [10.26, 3.07, 4.8], [5.58, 8.82, 5.41], [6.33, 7.22, 2.16], [9.45, 4.88, 7.79], [1.86, 8.28, 8.87], [1.8, 4.47, 2.97]], "Zr": [[8.79, 1.11, 9.08], [0.89, 2.65, 8.09], [10.37, 9.01, 3.8], [3.49, 7.12, 0.71], [3.01, 9.61, 2.9], [9.1, 0.68, 1.84], [6.87, 2.72, 0.66], [6.53, 7.75, 8.42], [1.34, 1.27, 2.7], [9.48, 8.59, 0.18], [0.53, 5.49, 10.79], [1.05, 6.31, 5.87], [9.4, 5.61, 2.74], [7.13, 3.48, 4.98], [3.13, 3.25, 10.7], [1.26, 0.17, 10.49]]}}, "density": {"method": "The volume that VASP's r²SCAN+rVV10 gave after the learned potential's quench.", "known_error": "It was 4% from the measured density (root mean square) in 45 oxide glasses and dense films.", "g_per_cm3": 6.57}, "thermal_conductivity": {"method": "Calculated by the harmonic theory of Allen and Feldman, in r²SCAN+rVV10 without spin, by our plane-wave PAW DFT code. That relaxed the cell's atoms again at its volume, to 0.003 eV/Å, and found its force constants by perturbation theory, at 500 eV and Γ. They were interpolated to 4×4×4 wavevectors, with the long-ranged forces of the Born charges. A mode's diffusivity sums its couplings to the others by the heat flux, and we gave that sum's delta function a Gaussian's standard deviation of 1.1 meV, which is four spacings of the lower half of the modes. The modes have Bose–Einstein statistics, and the structure is frozen at every temperature. Anharmonicity, the long free paths of sound waves, any electrons' heat and a film's interfaces are left out.", "known_error": "It usually reads low, and it failed its check on films. For about 55 bulk oxide glasses at room temperature, it gave a median 0.8 of the measured value, and 0.65 to 1.1 for eight in ten. About a quarter of those were measured as diffusivities, which we multiplied by our own heat capacities. For 19 oxide and nitride films the median was 0.8 too, but that range was 0.5 to 1.6, and it predicted the changes between one laboratory's films no better than assuming none. In–Zn and In–Ga–Zn oxides read 0.45 to 0.75, and no oxide of Hf or Zr could be checked. Other temperatures are nearly unchecked, and the cold values can be much lower still, as Si₃N₄'s was at 100 K.", "at_300_k_w_per_m_k": 0.793, "along_x_y_and_z_at_300_k_w_per_m_k": [0.76, 0.787, 0.831], "by_temperature_w_per_m_k": {"100 K": 0.397, "150 K": 0.546, "200 K": 0.655, "250 K": 0.735, "300 K": 0.793, "400 K": 0.867, "500 K": 0.909, "600 K": 0.935}}, "dielectric_response": {"method": "Perturbation theory in r²SCAN+rVV10 by our DFT code, on a shifted 2×2×2 mesh, with the ions' part from the harmonic modes at Γ. One soft mode can dominate that part in a cell.", "known_error": "These weren't themselves checked against measurements. In 356 oxide cells both constants were a median 2% above those of a method in VASP, whose static constant erred by about 25% against measured oxides. That one was 1.6 to 1.8 times too high for five of nine films with much La or Zr, and only 0.4 to 0.6 of the four highest measured constants, those of Nb₂O₅, SrTa₂O₆, LaLuO₃ and a bismuth borate.", "electronic_dielectric_constant": 4.44, "static_dielectric_constant": 25.8, "mean_born_charges_e": {"O": -2.53, "Ta": 6.01, "Zr": 5.32}}, "run_times": ["r²SCAN+rVV10 relaxation, perturbation theory with a field and Allen–Feldman sums in our DFT code (97 atoms): 498 s on 16 vCPUs (AMD EPYC)."]}